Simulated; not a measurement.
{"formula": "Sr2MnZrO6", "space_group": "Fm-3m", "property": "phonon spectrum", "method": {"name": "harmonic phonons by finite displacements in r²SCAN+U", "program": "Our DFT code for the forces and phonopy 4.13 for the interpolation, with our own scripts for the force constants and sums", "known_error": "In our tests of r²SCAN, 11 of 136 crystals with a measured structure had an imaginary mode, and in 7 crystals whose lowest mode was at 20i to 73i cm⁻¹, VASP's lay within 9 cm⁻¹ of it."}, "notes": ["The force constants are from frozen waves at 4 distinct wavevectors, on a superlattice that is at least 11 Å across.", "Its magnetic state has less symmetry than its space group, as has any distortion that comes with it, which can split modes, and where it makes two kinds of one named point, the softer is listed.", "The LO–TO splitting is from Born charges and ε∞ found by perturbation theory in our DFT code with PBEsol+U, on the crystal as relaxed in PBEsol+U, with a U of 3.9 eV on Mn, so the longitudinal modes and the highest frequency are less sure than the rest.", "The zone's boundary is listed only where a wave doubles the cell.", "The dispersion's lines are in the reciprocal axes of the conventional cell, and run from Γ up to the wave that doubles the primitive cell. A point with * is interpolated, which is least sure for the lowest branches, and can make a real mode imaginary. At ζ = 0 the longitudinal modes have their shift for that direction. The moments make some equivalent directions unlike. Each line is only one of those, and its indices don't say which.", "A negative frequency is an imaginary one.", "The remaining notes are on the crystal's structure and ground state.", "In our tests on oxides, the gap in r²SCAN with a U missed measured ones by 0.5 eV on average, and was about as often too wide as too narrow.", "r²SCAN+U can choose the wrong magnetic order, or give one to a crystal that really has none."], "caution": "Some of these results are doubtful; see the notes after them.", "values": {"has_imaginary_modes": true, "most_imaginary_frequency_cm-1": -91, "most_imaginary_at": "Γ", "highest_frequency_cm-1": 830, "optical_frequencies_at_gamma_cm-1": [-91, -89, -89, 125, 126, 126, 128, 128, 128, 268, 268, 270, 275, 275, 277, 414, 414, 414, 416, 417, 417, 565, 565, 566, 605, 607, 829], "frequencies_at_zone_boundary_cm-1": {"X": [-55, 97, 97, 99, 100, 100, 156, 156, 170, 199, 252, 252, 256, 270, 270, 294, 294, 296, 331, 331, 444, 446, 446, 498, 541, 552, 552, 613, 762, 802], "L": [94, 94, 106, 111, 111, 121, 148, 149, 150, 171, 171, 220, 250, 268, 268, 278, 332, 332, 374, 375, 416, 416, 442, 475, 594, 595, 597, 598, 793, 819]}, "dispersion_cm-1": {"(ζ, 0, 0)": {"ζ = 0": [-91, -89, -89, 0, 0, 0, 125, 126, 126, 128, 128, 157, 267, 268, 270, 275, 277, 358, 414, 415, 416, 417, 417, 447, 565, 566, 605, 607, 751, 829], "ζ = 1/2*": [-73, 78, 78, 113, 116, 116, 131, 136, 137, 142, 143, 196, 280, 280, 281, 283, 285, 289, 374, 374, 431, 442, 443, 465, 565, 566, 584, 618, 769, 823], "ζ = 1": [-52, 96, 97, 99, 100, 100, 156, 156, 170, 199, 252, 253, 256, 269, 270, 294, 297, 297, 330, 331, 445, 446, 446, 497, 541, 553, 553, 615, 762, 801]}, "(ζ, ζ, 0)": {"ζ = 0": [-91, -89, -89, 0, 0, 0, 125, 126, 126, 128, 128, 157, 267, 268, 270, 275, 277, 358, 414, 415, 416, 417, 417, 447, 565, 566, 605, 607, 751, 829], "ζ = 1/2*": [87, 91, 104, 112, 117, 132, 136, 148, 150, 167, 173, 214, 236, 274, 288, 289, 291, 331, 376, 389, 398, 409, 466, 474, 566, 587, 590, 605, 784, 815], "ζ = 1": [-55, 97, 97, 99, 100, 100, 156, 156, 170, 199, 252, 252, 256, 270, 270, 294, 294, 296, 331, 331, 444, 446, 446, 498, 541, 552, 552, 613, 762, 802]}, "(ζ, ζ, ζ)": {"ζ = 0": [-91, -89, -89, 0, 0, 0, 125, 126, 126, 128, 128, 157, 267, 268, 270, 275, 276, 358, 414, 414, 416, 417, 417, 448, 565, 566, 605, 607, 751, 829], "ζ = 1/4*": [62, 71, 71, 77, 79, 110, 120, 120, 120, 146, 146, 171, 252, 273, 275, 298, 299, 331, 392, 392, 422, 422, 430, 463, 574, 574, 607, 608, 767, 829], "ζ = 1/2": [94, 94, 106, 111, 111, 121, 148, 149, 150, 171, 171, 220, 250, 268, 268, 278, 332, 332, 374, 375, 416, 416, 442, 475, 594, 595, 597, 598, 793, 819]}}, "density_of_states": {"bin_width_cm-1": 50, "percent_of_modes": [1, 8, 16, 10, 7, 11, 7, 7, 6, 6, 0, 10, 3, 0, 0, 4, 3], "percent_imaginary": 0.8}, "mean_frequency_cm-1": null, "zero_point_energy_meV_per_atom": null, "vibrational_entropy_J_per_K_mol_atoms": null, "isochoric_heat_capacity_J_per_K_mol_atoms": null}, "structure": {"cell": {"a": 7.918}, "sites": [["Sr", "8c", 0.25, 0.25, 0.25], ["Mn", "4a", 0, 0, 0], ["Zr", "4b", 0.5, 0.5, 0.5], ["O", "24e", 0.2394, 0, 0]], "relaxed_in": "r²SCAN+U (U = 1.7 eV on Mn)", "starting_structure": "a calculated one from the Materials Project"}, "ground_state": {"method": "r²SCAN+U", "program": "our DFT code", "energy_above_hull_meV_per_atom": 0, "magnetic_order": "antiferromagnetic"}, "notes_on_the_results": {"notes": ["There are imaginary modes at 3 of the 4 wavevectors that were calculated. The lowest calculated mode is 91i cm⁻¹ at Γ. It has 100% of its kinetic energy on O. O moves furthest. So the crystal would distort at 0 K, unless zero-point motion prevents it. Heat can make such a structure stable, which harmonic phonons can't show.", "The optical frequencies at Γ are without the shift of the longitudinal modes, which takes none above the highest.", "The sums over the modes don't count as values, since they need every mode to be real. With every imaginary mode, which is 0.8% of all, taken as a real one of the same size, the sums over the zone give a mean frequency of 325 cm⁻¹, a zero-point energy of 60.4 meV per atom, and at 298 K an entropy of 22.3 and a heat capacity of 19.8 J/(K·mol of atoms). The lowest gap in the spectrum runs from 498 to 541 cm⁻¹.", "The forces are those of its calculated antiferromagnetic order at 0 K.", "The remaining notes are on the crystal's structure and ground state.", "In rougher runs, whose k-points may differ, another magnetic order lies only 0.7 meV per Mn above the one that is given, and has a gap in r²SCAN+U that is about 0.5 eV wider."]}, "run_times": {"this_property": ["Our DFT code, r²SCAN+U single point (20 atoms, 108 k-points, spin-polarised): 25 s on 4 vCPUs (AMD EPYC).", "Our DFT code, r²SCAN+U single point, 29 runs (spin-polarised): from 15 s (20 atoms, 108 k-points) to 52 s (40 atoms, 54 k-points) on 16 vCPUs (AMD EPYC), summing to 16 min.", "Our DFT code, PBEsol+U single point, 2 runs (20 atoms, spin-polarised): 9 s (36 k-points) and 15 s (150 k-points) on 4 vCPUs (AMD EPYC).", "Our DFT code, PBEsol+U relaxation (20 atoms, 36 k-points, spin-polarised, 4 steps): 14 s on 4 vCPUs (AMD EPYC).", "Our DFT code, PBEsol+U single point with band energies (20 atoms, 150 k-points, bands at 48 k-points, spin-polarised): 14 s on 16 vCPUs (AMD EPYC).", "Our DFT code, PBEsol+U single point with band energies (20 atoms, 150 k-points, bands at 8 k-points, spin-polarised): 16 s on 4 vCPUs (AMD EPYC).", "Our DFT code, PBEsol+U DFPT permittivity and Born charges with their ground state (20 atoms, 64 k-points, 240-point k-mesh for the field's response in a reduced basis, spin-polarised): 5.5 min on 16 vCPUs (AMD EPYC).", "phonopy, phonon spectrum and thermal properties from given force constants (10 atoms): 3 s on 4 vCPUs (AMD EPYC).", "phonopy, phonon density of states from given force constants (10 atoms): 2 s on 4 vCPUs (AMD EPYC).", "phonopy, phonon dispersion from given force constants (10 atoms): 2 s on 4 vCPUs (AMD EPYC).", "Together these used 5.8 vCPU-hours."]}}